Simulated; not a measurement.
{"formula": "Sr3PtZn3", "space_group": "C2/m", "property": "relaxed structure and formation energy", "method": {"name": "r²SCAN", "program": "our DFT code", "known_error": "On alloys and other crystals with few anions or none in our tests, it missed measured formation enthalpies by 0.05 eV per atom and volumes by 1.5% on average. Its competing phases and elements may have used any of our builds. Put on one zero, their energies agreed within 0.13 meV per atom in nine of ten, but about one magnetic run in fifty ended in another state."}, "notes": ["A learned potential took the relaxation's first steps, and DFT finished it. No distortion of lower symmetry was looked for, except any that an order of spins or orbitals brings, so the crystal may be unstable against one.", "The values with spin–orbit coupling rest on a further run, with no atom moved. All the others leave it out. In our tests on six compounds, our DFT code and VASP differed by 0.01 eV per atom on average in the coupling's effect on the formation energy.", "The hull is built from a list of measured and predicted phases of these elements, in the same method. Most of those were relaxed by a learned potential and then loosely by DFT, which in a few left the potential's cell as it was.", "In our tests the cohesive energies of 22 transition metals missed by 0.4 eV per atom on average, and a compound carries its elements' errors in proportion.", "The states at the Fermi level are averaged over about 0.1 eV.", "A label such as Sr1 counts that element's sites, in the structure's order.", "The formation energy is relative to fcc Sr (ferromagnetic in r²SCAN, unlike the real metal; the moments lower that metal by about 8 meV per Sr atom), fcc Pt and hcp Zn.", "Our list of phases has no other structure of this formula, so none was compared."], "structure": {"cell": {"a": 11.467, "b": 4.458, "c": 15.694, "beta": 108}, "sites": [["Sr", "4i", 0.0237, 0, 0.3897], ["Sr", "4i", 0.1091, 0, 0.9211], ["Sr", "4i", 0.2508, 0, 0.242], ["Pt", "4i", 0.2694, 0, 0.6145], ["Zn", "4i", 0.3209, 0, 0.4627], ["Zn", "4i", 0.408, 0, 0.9211], ["Zn", "4i", 0.4474, 0, 0.764]], "relaxed_in": "r²SCAN", "before_relaxation": {"source": "a calculated one from the Alexandria database", "space_group": "C2/m", "cell": {"a": 11.589, "b": 4.441, "c": 15.862, "beta": 107.63}, "sites": [["Sr", "4i", 0.024, 0, 0.3893], ["Sr", "4i", 0.1091, 0, 0.9209], ["Sr", "4i", 0.25, 0, 0.2421], ["Pt", "4i", 0.2705, 0, 0.6165], ["Zn", "4i", 0.3243, 0, 0.4633], ["Zn", "4i", 0.4038, 0, 0.9207], ["Zn", "4i", 0.4517, 0, 0.764]]}}, "values": {"formation_energy_eV_per_atom": -0.449, "energy_above_hull_meV_per_atom": 21, "cohesive_energy_eV_per_atom": 2.66, "band_gap_eV": 0.0, "states_at_fermi_level_per_eV_per_atom": 0.62, "unenhanced_sommerfeld_coefficient_mJ_per_K2_per_mol_of_atoms": 1.45, "density_g_per_cm3": 5.69, "volume_Å3_per_atom": 27.25, "magnetic_order": "none", "formation_energy_with_spin_orbit_eV_per_atom": -0.437, "band_gap_with_spin_orbit_eV": 0.0, "states_at_fermi_level_with_spin_orbit_per_eV_per_atom": 0.63, "dimensions_of_bonding": 3, "is_polar": false, "nearest_neighbours_Å": {"Pt–Zn": 2.59, "Zn–Zn": 2.64, "Sr–Zn": 3.16}, "neighbours": {"Sr1": "7 Zn at 3.24 to 3.65 Å, 3 Pt (2 at 3.27 and 1 at 3.34 Å) and 4 Sr (1 at 3.67, 2 at 3.96 and 1 at 3.99 Å) [1 more Pt at 3.77 Å]", "Sr2": "7 Zn at 3.21 to 3.43 Å and 6 Sr at 4.03 to 4.13 Å", "Sr3": "6 Zn at 3.16 to 3.49 Å, 2 Pt at 3.23 Å and 6 Sr at 3.96 to 4.13 Å", "Pt": "4 Zn (1 at 2.59, 2 at 2.60 and 1 at 2.63 Å) and 5 Sr (2 at 3.23, 2 at 3.27 and 1 at 3.34 Å)", "Zn1": "3 Pt (2 at 2.60 and 1 at 2.63 Å), 2 Zn at 3.19 Å and 6 Sr (1 at 3.24, 3 at 3.31 and 2 at 3.65 Å)", "Zn2": "2 Zn at 2.64 and 2.71 Å (123° apart) and 7 Sr at 3.21 to 3.46 Å", "Zn3": "1 Pt at 2.59 Å, 1 Zn at 2.64 Å (Pt–Zn–Zn 122°) and 7 Sr at 3.16 to 3.49 Å"}, "lowest_mixture_of_other_formulas": [{"formula": "Sr2PtZn", "space_group": "P2_1/m", "share_of_atoms": 0.571, "formation_energy_eV_per_atom": -0.639, "structure_is_by_analogy": true}, {"formula": "SrZn2", "space_group": "Imma", "share_of_atoms": 0.429, "formation_energy_eV_per_atom": -0.246, "structure_is_from": "the Materials Project"}], "energy_above_that_mixture_meV_per_atom": 21}, "notes_on_the_results": {"notes": ["The relaxed crystal is itself among the listed phases, one from Alexandria.", "No lower state came from starting with parallel spins."]}, "run_times": {"relaxation_and_ground_state": ["The learned potential PET-MAD, first guess at the structure, which DFT may not use (14 atoms): 13 s on 4 vCPUs (AMD EPYC).", "Our DFT code, r²SCAN single point, 3 runs (14 atoms): from 24 s (108 k-points, light settings) to 1.8 min (30 k-points, spin-polarised) on 4 vCPUs, summing to 2.6 min.", "Our DFT code, r²SCAN single point, 2 runs (14 atoms): 3 s (288 k-points) and 5 s (108 k-points, spin-polarised, light settings) on one H100 GPU.", "Our DFT code, r²SCAN relaxation (14 atoms, 120 k-points, 5 steps): 4 s on one H100 GPU.", "Our DFT code, r²SCAN single point with band energies (14 atoms, 120 k-points, bands at 215 k-points): 70 s on 4 vCPUs (Intel Xeon 6975P-C).", "Our DFT code, r²SCAN single point with density of states (14 atoms, 64 k-points, 512-point k-mesh for the density of states): 30 s on 16 vCPUs (Intel Xeon).", "Our DFT code, r²SCAN+SOC single point with density of states (14 atoms, 64 k-points, 512-point k-mesh for the density of states): 2.5 min on 16 vCPUs (Intel Xeon).", "Together these used 65 vCPU-minutes and 11 s of an H100."]}}